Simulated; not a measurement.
{"formula": "Cs3Tm3PuS8", "space_group": "R-3m", "property": "Bader charges", "method": {"name": "r²SCAN+rVV10, with Bader's analysis of the density", "program": "our DFT code", "known_error": "In our tests on ten compounds of lanthanides with 4f in the core, our DFT code's charge on the lanthanide was 0.03 to 0.08 e higher than VASP's, and no other element's differed by more."}, "notes": ["Sites are numbered by element in the order of the structure's list, and are given only where an element's atoms differ by 0.05 e or more.", "A Bader charge is not an oxidation state: in a salt it's usually smaller, and in an alloy it also counts how the atoms share the space.", "Our own script averages the atoms' charges, and gives any maximum of the density on a bond between two like atoms of a non-metal or metalloid to those atoms.", "The values leave out spin–orbit coupling.", "The remaining notes are on the crystal's structure and ground state.", "Tm is calculated as trivalent, with its 4f electrons held in the core, so their moment and levels are left out. Its PAW file is pslibrary's, regenerated with an added f projector that was set by agreement with VASP.", "Tm's empty 4f level may really lie below the conduction band, and narrow the gap.", "A partly filled 5f shell has several states in r²SCAN, and a calculation can end in one that is up to 0.1 eV per atom above the lowest, with another gap and another ranking of the magnetic orders.", "r²SCAN puts the filled 5f levels of plutonium too high and the empty ones too low, so the real gap may be much wider than r²SCAN's.", "The ground state's values with spin–orbit coupling are our DFT code's without it, plus the changes that VASP finds in r²SCAN, since our DFT code can't add it with our PAW files that hold 4f electrons in the core.", "r²SCAN+rVV10 can choose the wrong magnetic order, or give one to a crystal that really has none."], "caution": "The crystal's structure or ground state is in some doubt; see the notes after the results.", "values": {"mean_charges_e": {"Cs": 0.81, "Tm": 1.98, "Pu": 1.97, "S": -1.29}, "charges_of_unlike_sites_e": {"S1": -1.38, "S2": -1.26}, "mean_basin_volumes_Å3": {"Cs": 35.9, "Tm": 14.5, "Pu": 18.7, "S": 32.0}}, "structure": {"cell": {"a": 7.932, "c": 24.352}, "sites": [["Cs", "9d", 0.5, 0, 0.5], ["Tm", "9e", 0.5, 0, 0], ["Pu", "3a", 0, 0, 0], ["S", "6c", 0, 0, 0.2739], ["S", "18h", 0.1664, 0.8336, 0.0593]], "relaxed_in": "r²SCAN+rVV10", "starting_structure": "a calculated one from the Alexandria database"}, "ground_state": {"method": "r²SCAN+rVV10", "program": "our DFT code", "energy_above_hull_meV_per_atom": 5, "magnetic_order_without_4f_moments": "ferromagnetic", "kind_of_order_is_decided_in_this_method": false}, "notes_on_the_results": {"notes": ["The basins leave out 4% of the cell, where the density is under 0.001 electrons per bohr³.", "The remaining notes are on the crystal's structure and ground state.", "The ground state's moments on plutonium are the spins alone, without the orbital moments that spin–orbit coupling brings. The real moments on plutonium, and their order, may be quite different, or they may vanish.", "The magnetic order is undecided, since the lowest states are too close to rank with confidence.", "The gap depends on the order: in r²SCAN+rVV10 and on the same k-points, another state, with opposed spins and no net moment, has a gap that is 0.14 eV wider.", "The ground state's band edges weren't searched for again with spin–orbit coupling, so its gap with that may be too wide."]}, "run_times": {"this_property": ["Our DFT code, r²SCAN+rVV10 single point with Bader charges (30 atoms, 48 k-points, spin-polarised): 98 s on 16 vCPUs (AMD EPYC)."]}}